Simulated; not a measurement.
{"formula": "As2Se3", "space_group": "P2_1/m", "property": "Bader charges", "method": {"name": "r²SCAN+rVV10, with Bader's analysis of the density", "program": "our DFT code", "known_error": "In our tests on over 100 crystals, our DFT code's and VASP's mean charges of an element differed by 0.01 e in the median, and by about 0.3 e at most, in perchlorates, where our DFT code's match a calculation with all the electrons."}, "notes": ["Sites are numbered by element in the order of the structure's list, and are given only where an element's atoms differ by 0.05 e or more.", "A Bader charge is not an oxidation state: in a salt it's usually smaller, and in an alloy it also counts how the atoms share the space.", "Our own script averages the atoms' charges, and gives any maximum of the density on a bond between two like atoms of a non-metal or metalloid to those atoms."], "caution": "The crystal's structure or ground state is in some doubt; see the notes after the results.", "values": {"mean_charges_e": {"As": 0.6, "Se": -0.4}, "charges_of_unlike_sites_e": {"As1": 0.54, "As2": 0.65, "As3": 0.64, "As4": 0.57, "As5": 0.6, "Se1": -0.51, "Se2": -0.37, "Se3": -0.34, "Se4": -0.47, "Se5": -0.37, "Se6": -0.34, "Se7": -0.38, "Se8": -0.47}, "mean_basin_volumes_Å3": {"As": 18.2, "Se": 27.7}}, "structure": {"cell": {"a": 6.52, "b": 15.192, "c": 9.899, "beta": 102.83}, "sites": [["As", "2e", 0.3797, 0.25, 0.2232], ["As", "2e", 0.5867, 0.25, 0.8049], ["As", "4f", 0.0931, 0.1317, 0.8226], ["As", "4f", 0.1026, 0.6186, 0.7974], ["As", "4f", 0.4092, 0.5146, 0.1784], ["Se", "2a", 0, 0, 0], ["Se", "2e", 0.192, 0.25, 0.6608], ["Se", "2e", 0.7517, 0.25, 0.3488], ["Se", "2e", 0.981, 0.25, 0.9773], ["Se", "4f", 0.2139, 0.5025, 0.6602], ["Se", "4f", 0.2576, 0.1275, 0.3503], ["Se", "4f", 0.3054, 0.6229, 0.3409], ["Se", "4f", 0.484, 0.1262, 0.9794]], "relaxed_in": "r²SCAN+rVV10", "starting_structure": "a guess, made by putting other elements into another crystal's structure, and relaxing or resizing it with learned potentials"}, "ground_state": {"method": "r²SCAN+rVV10", "program": "our DFT code", "energy_above_hull_meV_per_atom": 29, "magnetic_order": "none"}, "notes_on_the_results": {"notes": ["The remaining notes are on the crystal's structure and ground state.", "The crystal lies 29 meV per atom above another structure of this formula, a measured one (COD 9011471) in space group P2_1/c.", "At its size, the gap in r²SCAN+rVV10 is typically 20 to 40% too narrow, by our tests, and can be under half the real one."]}, "run_times": {"this_property": ["Our DFT code, r²SCAN+rVV10 single point with Bader charges (40 atoms, 40 k-points): 71 s on 16 vCPUs (AMD EPYC)."]}}